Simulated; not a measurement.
{"formula": "Mg2TaN3", "space_group": "C2/m", "property": "band gap under pressure", "method": {"name": "r²SCAN, from cells of slightly less and more volume with the shape and atoms relaxed, at 0 K", "program": "dft", "known_error": "In our tests of r²SCAN on nine mostly stiff crystals without moments, the gap's dE/d ln V was on average 1.0 eV from the measured one and its dE/dP 7 meV per GPa, though a soft crystal's error per GPa can be many times that."}, "notes": ["The slopes leave out spin–orbit coupling, which can change them.", "The remaining notes are on the crystal's structure and ground state.", "The gap in r²SCAN is typically 20 to 30% too narrow, by our tests."], "caution": "Some of these results are doubtful; see the notes after them.", "values": {"gap_slope_with_pressure_meV_per_GPa": -6.8, "gap_slope_with_log_volume_eV": 1.35, "least_direct_gap_slope_with_log_volume_eV": 0.6, "hydrostatic_bulk_modulus_GPa": 199}, "structure": {"cell": {"a": 5.35, "b": 9.251, "c": 5.352, "beta": 109.66}, "sites": [["Mg", "2a", 0, 0, 0], ["Mg", "2d", 0, 0.5, 0.5], ["Mg", "4g", 0, 0.3372, 0], ["Ta", "4h", 0, 0.168, 0.5], ["N", "4i", 0.2309, 0, 0.7377], ["N", "8j", 0.2478, 0.1742, 0.2672]], "relaxed_in": "r²SCAN", "starting_structure": "a guess, made by putting other elements into another crystal's structure, and relaxing or resizing it with learned potentials"}, "ground_state": {"method": "r²SCAN", "program": "dft", "energy_above_hull_meV_per_atom": 0, "band_gap_eV": 1.54, "band_gap_with_spin_orbit_eV": 1.51, "magnetic_order": "none"}, "notes_on_the_results": {"notes": ["With 2% less and more volume (steps of 0.02 in ln V), and the shape and atoms relaxed, the pressure changes by +4.16 and −3.81 GPa, which is a bulk modulus of 199 GPa. Each 1% of volume changes a by 0.32%, b by 0.31% and c by 0.38%, and the angles too.", "The r²SCAN gap changes by −28 meV when squeezed and by +26 meV when stretched, so dE/d ln V is 1.35 eV and dE/dP is −6.8 meV per GPa.", "The least direct gap changes by −12 meV when squeezed and by +12 meV when stretched, so its dE/d ln V is 0.60 eV and its dE/dP is −3.0 meV per GPa.", "A slope of under 1 eV in the volume is within the method's error, so even its sign is unsure."]}, "run_times": {"this_property": ["r²SCAN relaxation in a fixed cell, 7 runs (12 atoms, 288 k-points): from 7 s (1 step) to 1.7 min (5 steps) on 16 vCPUs, summing to 4.4 min.", "r²SCAN single point with band energies, 3 runs (12 atoms, 84 k-points): from 8 s (bands at 72 k-points) to 12 s (bands at 71 k-points) on 4 vCPUs, summing to 29 s.", "Together these used 73 vCPU-minutes."]}}